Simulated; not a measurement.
{"formula": "Mn2CoAl", "space_group": "P4mm", "property": "relaxed structure and formation energy", "method": {"name": "r²SCAN", "program": "dft", "known_error": "On magnetic metals in our tests, it missed measured formation enthalpies by 0.08 eV per atom and volumes by 2% on average. Its competing phases and elements may have used any of our builds. Put on one zero, their energies agreed within 0.13 meV per atom in nine of ten, but about one magnetic run in fifty ended in another state."}, "notes": ["A learned potential took the relaxation's first steps, and DFT finished it. No distortion of lower symmetry was looked for, except any that an order of spins or orbitals brings, so the crystal may be unstable against one.", "The hull is built from a list of measured and predicted phases of these elements, in the same method. Most of those were relaxed by a learned potential and then loosely by DFT, which in a few left the potential's cell as it was.", "In our tests the cohesive energies of 22 transition metals missed by 0.4 eV per atom on average, and a compound carries its elements' errors in proportion.", "The states at the Fermi level are averaged over about 0.1 eV.", "A label such as Mn1 counts that element's sites, in the structure's order.", "The formation energy is relative to antiferromagnetic δ-Mn (lower in r²SCAN than its usual form), ferromagnetic fcc Co (lower in r²SCAN than its usual form) and fcc Al.", "r²SCAN puts the magnetic metals Cr, Fe and Co too low in energy beside many of their compounds, so one that has been made can seem unstable, most of all where that element is among its competing phases. In our tests, the formation energies of CoSb, Co₂P, Zr₂Co, HfCo₂, FeGe, FeSi and Cr₃Si lay about 0.1 to 0.2 eV per atom above measured ones, but those of Pt's alloys with Cr or Fe (CrPt₃, FePt, FePt₃ and Fe₃Pt) lay about as far below.", "r²SCAN can give a metal moments that are too large, or that the real one lacks, and can choose the wrong order.", "r²SCAN's large moments on Mn made several metals' volumes over 5% too large in our tests."], "caution": "Some of these results are doubtful; see the notes after them.", "structure": {"cell": {"a": 2.963, "c": 5.829}, "sites": [["Mn", "1a", 0, 0, 0], ["Mn", "1b", 0.5, 0.5, 0.2563], ["Co", "1a", 0, 0, 0.4937], ["Al", "1b", 0.5, 0.5, 0.7214]], "relaxed_in": "r²SCAN", "before_relaxation": {"source": "a calculated one from the Alexandria database", "space_group": "P4mm", "cell": {"a": 2.875, "c": 5.713}, "sites": [["Mn", "1a", 0, 0, 0], ["Mn", "1b", 0.5, 0.5, 0.2278], ["Co", "1a", 0, 0, 0.477], ["Al", "1b", 0.5, 0.5, 0.7223]]}}, "values": {"formation_energy_eV_per_atom": -0.281, "energy_above_hull_meV_per_atom": 37, "cohesive_energy_eV_per_atom": 3.98, "band_gap_eV": 0.0, "states_at_fermi_level_per_eV_per_atom": 0.52, "unenhanced_sommerfeld_coefficient_mJ_per_K2_per_mol_of_atoms": 1.22, "density_g_per_cm3": 6.35, "volume_Å3_per_atom": 12.8, "magnetic_order": "ferrimagnetic", "kind_of_order_is_decided_in_this_method": true, "net_moment_μB_per_formula_unit": 1.63, "dimensions_of_bonding": 3, "is_polar": true, "nearest_neighbours_Å": {"Co–Al": 2.48, "Mn–Co": 2.51, "Mn–Mn": 2.57}, "neighbours": {"Mn1": "8 Mn (4 at 2.57 and 4 at 2.96 Å), 4 Al at 2.65 Å and 2 Co at 2.88 and 2.95 Å", "Mn2": "4 Co at 2.51 Å, 8 Mn (4 at 2.57 and 4 at 2.96 Å) and 1 Al at 2.71 Å", "Co": "4 Al at 2.48 Å, 6 Mn (4 at 2.51, 1 at 2.88 and 1 at 2.95 Å) and 4 Co at 2.96 Å", "Al": "4 Co at 2.48 Å, 5 Mn (4 at 2.65 and 1 at 2.71 Å) and 4 Al at 2.96 Å"}, "lowest_mixture_of_other_formulas": [{"formula": "Mn2Co", "space_group": "I4/mmm", "share_of_atoms": 0.5, "formation_energy_eV_per_atom": -0.227, "structure_is_from": "our own calculations"}, {"formula": "MnAl", "space_group": "P4/mmm", "share_of_atoms": 0.333, "formation_energy_eV_per_atom": -0.324, "structure_is_from": "the Materials Project"}, {"formula": "CoAl", "space_group": "Pm-3m", "share_of_atoms": 0.167, "formation_energy_eV_per_atom": -0.537, "structure_is_from": "the Materials Project"}], "energy_above_that_mixture_meV_per_atom": 30}, "measured": ["Measured on Mn2CoAl (F-43m): saturation moment per atom 0.515 μB (polycrystal, 5 K, SQUID VSM magnetisation).", "Measured on Mn2CoAl (inverse Heusler, F-43m): saturation moment per atom 0.5 μB."], "notes_on_the_results": {"notes": ["The crystal lies 37 meV per atom above another structure of this formula, one from our own calculations in space group Fm-3m. That structure has a formation energy of −0.318 eV per atom and 12.9 Å³ per atom, and is listed with 4 atoms in its primitive cell. On its own mesh of k-points, that structure's gap is zero in r²SCAN.", "Another structure of this formula, one from the Materials Project in space group F-43m, lies 8 meV per atom below the crystal."]}, "run_times": {"relaxation_and_ground_state": ["The learned potential PET-OMat, first guess at the structure, which DFT may not use (4 atoms): 9 s on 4 vCPUs (AMD EPYC).", "r²SCAN single point, 16 runs (spin-polarised): from 8 s (4 atoms, 192 k-points) to 25 s (8 atoms, 512 k-points, light settings) on 4 vCPUs (AMD EPYC), summing to 4.2 min.", "r²SCAN single point, 5 runs (8 atoms, spin-polarised): from 8 s (500 k-points, light settings) to 16 s (1,936 k-points) on 16 vCPUs (AMD EPYC), summing to 56 s.", "r²SCAN relaxation, 2 runs (4 atoms, 810 k-points, spin-polarised, 7 steps): 26 to 28 s each on 4 vCPUs (AMD EPYC).", "r²SCAN relaxation, 6 runs (spin-polarised): from 16 s (8 atoms, 360 k-points, 3 steps) to 27 s (8 atoms, 1,936 k-points, 6 steps) on 16 vCPUs (AMD EPYC), summing to 2.2 min.", "r²SCAN single point with band energies (4 atoms, 3,872 k-points, bands at 364 k-points, spin-polarised): 17 s on 16 vCPUs (AMD EPYC).", "Together these used 76 vCPU-minutes."]}}